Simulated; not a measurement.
{"formula": "BaIn2P2", "space_group": "P6_3/mmc", "property": "spin–orbit splittings at the band edges", "method": {"name": "r²SCAN with spin–orbit coupling", "program": "dft", "known_error": "In our tests on 11 semiconductors with no atom heavier than tellurium, r²SCAN's split-off energies were typically 5% under the measured ones (in Carrier and Wei, arXiv:cond-mat/0403409), while its gaps are usually too narrow, and its spin splittings have had only one test against measurement (Sakano et al., arXiv:1205.3005)."}, "notes": ["The bands, and so the gap, were made self-consistent with spin–orbit coupling, with no atom moved.", "The crystal has an inversion, which with time reversal keeps every level twofold, so no band's spins are split."], "caution": "The crystal's structure or ground state is in some doubt; see the notes after the results.", "structure": {"cell": {"a": 4.177, "c": 18.349}, "sites": [["Ba", "2a", 0, 0, 0], ["In", "4f", "1/3", "2/3", 0.1743], ["P", "4f", "1/3", "2/3", 0.6148]], "relaxed_in": "r²SCAN+rVV10", "starting_structure": "a guess, made by putting other elements into another crystal's structure, and relaxing or resizing it with learned potentials"}, "values": {"r²SCAN_gap_without_the_coupling_eV": 0.59, "r²SCAN_gap_with_the_coupling_eV": 0.59, "valence_top_at": "Γ", "conduction_bottom_at": "Γ", "valence_spin_splitting_meV": 0, "valence_spin_splitting_coefficient_α_eV_Å": 0, "conduction_spin_splitting_meV": 0, "conduction_spin_splitting_coefficient_α_eV_Å": 0}, "ground_state": {"method": "r²SCAN+rVV10", "program": "dft", "energy_above_hull_meV_per_atom": 6, "magnetic_order": "none"}, "notes_on_the_results": {"notes": ["Without the coupling, neither edge is a threefold level that lies clear of the other bands, so no split-off energy is given.", "The remaining notes are on the crystal's structure and ground state.", "The crystal lies 6 meV per atom above another structure of this formula, a measured one (COD 2017325) in space group P2_1/m.", "At its size, the gap in r²SCAN+rVV10 is typically 20 to 40% too narrow, by our tests, and can be under half the real one."]}, "run_times": {"this_property": ["r²SCAN single point, 2 runs (10 atoms): 8 s (72 k-points) and 11 s (162 k-points) on 4 vCPUs (AMD EPYC).", "r²SCAN single point with band energies, 2 runs (10 atoms, 128 k-points): 9 s (bands at 3 k-points) and 19 s (bands at 66 k-points) on 4 vCPUs (AMD EPYC).", "r²SCAN+SOC single point with band energies (10 atoms, 98 k-points, with a search for the band edges over many further k-points): 14 s on 16 vCPUs (AMD EPYC).", "Together these used 6.9 vCPU-minutes."]}}